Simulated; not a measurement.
{"formula": "Cu3TaSe3S", "space_group": "R3m", "property": "Seebeck coefficient against doping and temperature", "of": {"carriers": "electrons"}, "method": {"name": "Boltzmann equation at a constant relaxation time, on r²SCAN's bands with spin–orbit coupling", "program": "The DFT code and BoltzTraP2 26.3.1", "known_error": "In our only tests with gaps over 1 eV in r²SCAN, on three oxides and TiCoSb, whose gaps reach 2.2 eV, it fell short of all 14 measured coefficients, typically by a third."}, "notes": ["BoltzTraP2 interpolated the bands from 214 k-points that symmetry leaves distinct, and misses further points near the edges by about 1 meV.", "Each mass is that of one parabolic band with as many electrons and the same conductivity or Seebeck coefficient.", "The values without an axis are for grains of all orientations side by side.", "While one sign of carrier conducts, the coefficient depends on how the relaxation time changes with energy, and not on its length. The second set of values has scattering in proportion to the density of states, which in doped crystals missed measurements by more, nearly always falling short, and sometimes had the wrong sign.", "The highest power factor is sought among the dopings of 10¹⁷ to 10²¹ per cm³ that give the coefficient the carriers' own sign, and leave the Fermi level within 0.5 eV of the gap.", "Doping only moves the Fermi level in the static crystal's bands, which is crude at 10²¹ per cm³. Phonon drag and polarons are left out, and whether the crystal can be so doped or so heated isn't calculated.", "The remaining notes are on the crystal's structure and ground state.", "r²SCAN puts Cu's and Ag's filled d levels too high, so such a compound's gap is typically 0.6 to 1.1 eV too narrow, and can close."], "caution": "Some of these results are doubtful; see the notes after them.", "structure": {"cell": {"a": 7.89, "c": 9.894}, "sites": [["Cu", "9b", 0.1637, 0.8363, 0], ["Ta", "3a", 0, 0, 0.1703], ["Se", "9b", 0.1689, 0.8311, 0.25], ["S", "3a", 0, 0, 0.9368]], "relaxed_in": "r²SCAN", "starting_structure": "a calculated one from the Materials Project"}, "values": {"net_doping_per_cm3": [1e+18, 1e+19, 1e+20, 1e+21], "seebeck_coefficient_microvolt_per_K": {"300 K": [-632, -434, -240, -78], "600 K": [-708, -510, -312, -123], "900 K": [-744, -546, -348, -152]}, "seebeck_coefficient_with_scattering_by_density_of_states_microvolt_per_K": {"300 K": [-587, -389, -197, -47], "600 K": [-664, -466, -269, -86], "900 K": [-704, -506, -308, -115]}, "seebeck_coefficient_by_axis_microvolt_per_K": {"a": {"300 K": [-633, -435, -240, -78], "600 K": [-708, -510, -313, -123], "900 K": [-744, -546, -348, -152]}, "c": {"300 K": [-631, -433, -239, -78], "600 K": [-708, -509, -312, -122], "900 K": [-744, -546, -348, -152]}}, "conductivity_over_relaxation_time_1e18_per_ohm_m_s": {"300 K": [0.022, 0.22, 2.2, 21], "600 K": [0.02, 0.2, 2.0, 18], "900 K": [0.017, 0.17, 1.7, 15]}, "conductivity_over_relaxation_time_by_axis_1e18_per_ohm_m_s": {"a": {"300 K": [0.022, 0.22, 2.2, 22], "600 K": [0.021, 0.21, 2.1, 19], "900 K": [0.018, 0.18, 1.7, 16]}, "c": {"300 K": [0.02, 0.2, 2.0, 19], "600 K": [0.019, 0.19, 1.9, 17], "900 K": [0.016, 0.16, 1.6, 14]}}, "undoped_seebeck_coefficient_microvolt_per_K": {"900 K": 137}, "undoped_seebeck_coefficient_with_scattering_by_density_of_states_microvolt_per_K": {"900 K": 411}, "undoped_seebeck_coefficient_by_axis_microvolt_per_K": {"a": {"900 K": 106}, "c": {"900 K": 200}}, "undoped_conductivity_over_relaxation_time_1e18_per_ohm_m_s": {"900 K": 0.00018}, "undoped_conductivity_over_relaxation_time_by_axis_1e18_per_ohm_m_s": {"a": {"900 K": 0.00018}, "c": {"900 K": 0.00018}}, "undoped_carriers_of_each_sign_per_cm3": {"900 K": 4700000000000000.0}, "fermi_level_above_the_conduction_band_bottom_eV": {"300 K": [-0.13, -0.07, 0.0, 0.12], "600 K": [-0.31, -0.19, -0.06, 0.09], "900 K": [-0.51, -0.33, -0.15, 0.06]}, "conductivity_mass_in_electron_masses": {"300 K": [1.3, 1.3, 1.3, 1.4], "600 K": [1.4, 1.4, 1.4, 1.5], "900 K": [1.7, 1.7, 1.7, 1.9]}, "seebeck_mass_in_electron_masses": {"300 K": [2.9, 2.9, 2.9, 2.7], "600 K": [2.6, 2.6, 2.6, 2.3], "900 K": [2.3, 2.3, 2.3, 2.1]}, "highest_power_factor_over_relaxation_time_1e10_W_per_m_K2_s": {"300 K": 16, "600 K": 31, "900 K": 36}, "doping_at_that_power_factor_per_cm3": {"300 K": 4e+20, "600 K": 5e+20, "900 K": 7e+20}, "seebeck_coefficient_at_that_power_factor_microvolt_per_K": {"300 K": -143, "600 K": -172, "900 K": -184}, "gap_of_these_bands_eV": 1.79}, "ground_state": {"method": "r²SCAN", "program": "dft", "energy_above_hull_meV_per_atom": 0, "magnetic_order": "none"}, "notes_on_the_results": {"notes": ["The bands have a gap of 1.79 eV, against a gap of 1.82 eV without spin–orbit coupling.", "Within 0.3 eV of their bottom, the conduction bands have minima at the zone-boundary point k = (0.5, 0, 0.5) (3 valleys). Here k is in the reciprocal axes of the conventional cell. Valleys with a barrier of under 15 meV between them count as one.", "The undoped values hang on the gap, and the coefficient above all on the assumption that electrons and holes have the same relaxation time. At 900 K they hold only for a perfect crystal, since a real one's defects can outnumber so few carriers. At 900 K the coefficient can be tens of μV/K off, since the sums count no state over 18 kT from the Fermi level. At 300 and 600 K the gap is too wide for the sums to give them."]}, "run_times": {"this_property": ["r²SCAN+SOC single point with band energies, 3 runs (8 atoms, 54 k-points): from 13 s (bands at 35 k-points) to 41 s (bands at 145 k-points) on 16 vCPUs (AMD EPYC), summing to 78 s.", "BoltzTraP2, band interpolation and Boltzmann transport (8 atoms, 20 bands, 214 irreducible k-points): 12 s on 4 vCPUs (AMD EPYC).", "BoltzTraP2, band interpolation and search for valleys (8 atoms, 20 bands, 214 irreducible k-points): 3 s on 4 vCPUs (AMD EPYC).", "Together these used 22 vCPU-minutes."]}}